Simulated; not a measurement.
{"material": "PbSnO₃/Sr₀.₅Pb₀.₅Sn₀.₂₅Ti₀.₇₅O₃ on Sr₀.₅Pb₀.₅Sn₀.₂₅Ti₀.₇₅O₃(001)", "family": "junctions of perovskite oxides", "design": {"substrate": "Sr0.5Pb0.5Sn0.25Ti0.75O3", "face": "001", "first": "PbSnO3", "second": "Sr0.5Pb0.5Sn0.25Ti0.75O3"}, "junction": "PbSnO₃/Sr₀.₅Pb₀.₅Sn₀.₂₅Ti₀.₇₅O₃ on Sr₀.₅Pb₀.₅Sn₀.₂₅Ti₀.₇₅O₃(001)", "structure": "perovskite", "substrate": "Sr₀.₅Pb₀.₅Sn₀.₂₅Ti₀.₇₅O₃", "face": "(001)", "method": {"program": "dft", "version": "0.2.0 for most permittivities and relaxations of superlattices", "settings": "PAW at 520 eV. Each layer is relaxed in r²SCAN as a strained bulk crystal. Its band edges are those of a dielectric-dependent hybrid, which is PBE0 with its share of exact exchange set once to the inverse of the layer's electronic permittivity in r²SCAN. r²SCAN adds the shifts from a finer k-mesh and from spin–orbit coupling. The potentials at the atoms of an r²SCAN superlattice line up the two layers, whose middles are held while the interfaces relax, and the barriers are the mean of its two interfaces'."}, "check_against_measurements": {"summary": "The barrier for holes was compared with five measured junctions (Schafranek et al., 2011; Treske et al., 2015; Baniecki et al., 2017; Kim et al., 2019; Hoffmann et al., 2026), which are too few for a verdict. Two of the five are photoemission values that their authors think 0.3 and 0.4 eV too small, and two more junctions were left out since laboratories disagree. Its mean error was 0.58 eV in a value, more than the measured values' mean size of 0.34 eV, and 0.43 eV in a change between two junctions, which beats predicting no change (0.73 eV) only through one of the five. Two barriers calculated as 1.1 eV were measured as 0.16 and 0.30 eV, and one calculated as −0.54 eV as 0.15 eV. HSE06, which hadn't been chosen beforehand, did better on the same five, with 0.37 eV in a value and 0.16 eV in a change. The barrier for electrons did worse than predicting no change, with a mean error of 1.2 eV on six junctions, whose values were derived from valence offsets and gaps, or from tunnelling fits that their authors call underestimates (Kim et al., 2017 and 2019; Cho et al., 2021). Alloys and the gaps are unchecked.", "properties": {"barrier for holes": {"bar": "missed, with too few cases, an error in a change of 0.43 eV, against a bar of 0.35 and 0.73 for predicting no change, and an error in a value of 0.58 eV, against a bar of 0.17", "least_change_taken_as_resolved": "0.75 eV"}}, "failed": {"barrier for electrons": "an error in a change of 0.83 eV, against a bar of 0.13 and 0.27 for predicting no change"}}, "warnings": "An alloy is one small ordered cell, the interfaces are undoped, and the atoms don't vibrate. Whether a layer could be grown, or would relax its strain, separate or take another structure, is untested. Each bulk layer keeps a centre of inversion, so a ferroelectric is calculated unpolarised. The superlattice's free planes can polarise. In five junctions with a titanate, barring their moves in the plane changed the r²SCAN line-up by up to 0.05 eV. Relaxed in the DFT code's r²SCAN, eleven alloys' lattice constants lay from 0.1% below to 0.8% above the interpolated ones, so an alloy's strains can be out by that much. Two B cations in equal amounts are in rock-salt order, whose gap may be far from a random alloy's. The layers share an AO plane at one interface and a BO₂ plane at the other, and the barriers are the mean of the two. Those planes leave no charge even where the cations' valences differ, so any electron gas is left out.", "definitions": "The barrier for electrons is the second layer's conduction edge less the first's, and that for holes is the first's valence edge less the second's. Of the four methods, the last is the result, and the only one that the check against measurements speaks of. The substrate only sets the lattice in the plane. Strain is positive under tension, against a lattice that in an alloy is interpolated linearly between calculated ones.", "barriers_from_the_first_layer_into_the_second_eV": {"r²SCAN": {"electrons": -0.425, "holes": -0.15}, "HSE06": {"electrons": -0.182, "holes": -0.224}, "dielectric-dependent hybrid": {"electrons": -0.217, "holes": -0.247}, "that hybrid with spin–orbit coupling": {"electrons": -0.208, "holes": -0.264}}, "calculated_alignment": "straddling (type I)", "layers": [{"material": "PbSnO₃", "is_an_ordered_model_of_an_alloy": false, "strains_along_the_cell_vectors_in_the_plane_percent": [-2.88, -2.88], "principal_strains_in_the_plane_percent": [-2.88, -2.88], "strain_along_the_growth_percent": 3.37, "mean_bonds_A": {"Sn–O": 2.053}, "mean_B_O_B_angles_degrees": {"in the plane": 155.6, "across the plane": 169.7}, "electronic_permittivity_r2scan": 5.58, "share_of_exact_exchange": 0.179, "orbitals_of_the_edges_r2scan": {"valence": {"O 2s": 0.007, "O 2p": 0.704, "Sn 5p": 0.011, "Pb 6s": 0.273}, "conduction": {"O 2s": 0.138, "O 2p": 0.237, "Sn 5s": 0.583, "Pb 6s": 0.04}}, "gap_eV": {"r²SCAN": 2.436, "HSE06": 3.1, "dielectric-dependent hybrid": 3.245, "that hybrid with spin–orbit coupling": 3.228}, "structure_before_relaxing_A": {"symbols": ["O", "O", "O", "O", "O", "O", "O", "O", "O", "O", "O", "O", "Sn", "Sn", "Sn", "Sn", "Pb", "Pb", "Pb", "Pb"], "cell": [[5.593, 0.0, 0.0], [0.0, 5.593, 0.0], [0.0, 0.0, 8.288179]], "positions": [[1.258425, 1.538075, -0.207216], [4.054925, 1.258425, 0.207216], [1.538075, 4.334575, -0.207216], [4.334575, 4.054925, 0.207216], [0.279634, 0.0, 2.072045], [2.516866, 2.7965, 2.072045], [1.538075, 1.258425, 4.351306], [4.334575, 1.538075, 3.936873], [1.258425, 4.054925, 4.351306], [4.054925, 4.334575, 3.936873], [-0.279634, 0.0, 6.216134], [3.076134, 2.7965, 6.216134], [0.0, 0.0, 0.0], [2.7965, 2.7965, 0.0], [0.0, 0.0, 4.144089], [2.7965, 2.7965, 4.144089], [2.7965, 0.0, 2.072045], [0.0, 2.7965, 2.072045], [2.7965, 0.0, 6.216134], [0.0, 2.7965, 6.216134]]}, "structure_after_relaxing_A": {"symbols": ["O", "O", "O", "O", "O", "O", "O", "O", "O", "O", "O", "O", "Sn", "Sn", "Sn", "Sn", "Pb", "Pb", "Pb", "Pb"], "cell": [[5.593, 0.0, 0.0], [0.0, 5.593, 0.0], [0.0, -0.062578, 8.418199]], "positions": [[1.100693, 1.631911, 8.336708], [3.897193, 1.102011, 0.081491], [1.695807, 4.428411, 8.336708], [4.492307, 3.898511, 0.081491], [0.188993, -0.015644, 2.10455], [2.607507, 2.780856, 2.10455], [1.695807, 1.070722, 4.29059], [4.492307, 1.6632, 4.127609], [1.100693, 3.867222, 4.29059], [3.897193, 4.4597, 4.127609], [5.404007, -0.046933, 6.313649], [2.985493, 2.749567, 6.313649], [0.0, 0.0, 0.0], [2.7965, 2.7965, 0.0], [0.0, -0.031289, 4.2091], [2.7965, 2.765211, 4.2091], [2.737986, -0.015644, 2.10455], [0.058514, 2.780856, 2.10455], [2.855014, -0.046933, 6.313649], [-0.058514, 2.749567, 6.313649]]}}, {"material": "Sr₀.₅Pb₀.₅Sn₀.₂₅Ti₀.₇₅O₃", "is_an_ordered_model_of_an_alloy": true, "strains_along_the_cell_vectors_in_the_plane_percent": [0.0, 0.0], "principal_strains_in_the_plane_percent": [0.0, 0.0], "strain_along_the_growth_percent": 0.24, "mean_bonds_A": {"Sn–O": 2.046, "Ti–O": 1.971}, "mean_B_O_B_angles_degrees": {"in the plane": 168.8, "across the plane": 170.9}, "electronic_permittivity_r2scan": 5.93, "share_of_exact_exchange": 0.169, "orbitals_of_the_edges_r2scan": {"valence": {"O 2p": 0.73, "Pb 6s": 0.265}, "conduction": {"Ti 3d": 0.997}}, "gap_eV": {"r²SCAN": 1.86, "HSE06": 2.695, "dielectric-dependent hybrid": 2.781, "that hybrid with spin–orbit coupling": 2.756}, "structure_before_relaxing_A": {"symbols": ["O", "O", "O", "O", "O", "O", "O", "O", "O", "O", "O", "O", "Sn", "Ti", "Ti", "Ti", "Sr", "Pb", "Sr", "Pb"], "cell": [[5.593, 0.0, 0.0], [0.0, 5.593, 0.0], [0.0, 0.0, 7.91]], "positions": [[1.258425, 1.538075, -0.197742], [4.054925, 1.258425, 0.197742], [1.538075, 4.334575, -0.197742], [4.334575, 4.054925, 0.197742], [0.279661, 0.0, 1.9775], [2.516839, 2.7965, 1.9775], [1.258425, 1.538075, 4.152742], [4.054925, 1.258425, 3.757258], [1.538075, 4.334575, 4.152742], [4.334575, 4.054925, 3.757258], [-0.279661, 0.0, 5.9325], [3.076161, 2.7965, 5.9325], [0.0, 0.0, 0.0], [2.7965, 2.7965, 0.0], [0.0, 0.0, 3.955], [2.7965, 2.7965, 3.955], [2.7965, 0.0, 1.9775], [0.0, 2.7965, 1.9775], [2.7965, 0.0, 5.9325], [0.0, 2.7965, 5.9325]]}, "structure_after_relaxing_A": {"symbols": ["O", "O", "O", "O", "O", "O", "O", "O", "O", "O", "O", "O", "Sn", "Ti", "Ti", "Ti", "Sr", "Pb", "Sr", "Pb"], "cell": [[5.593, 0.0, 0.0], [0.0, 5.593, 0.0], [0.018094, -0.021927, 7.928993]], "positions": [[1.278964, 1.582812, 7.767628], [3.956468, 1.227836, 0.030069], [1.654626, 4.343237, 7.898924], [4.33213, 3.988261, 0.161365], [0.139838, 0.088482, 2.036903], [2.670127, 2.715174, 1.997277], [1.456351, 1.339484, 4.103375], [4.220687, 1.406257, 3.933771], [1.390407, 4.164816, 3.995223], [4.154743, 4.231589, 3.825619], [5.471256, -0.110409, 5.89209], [2.940967, 2.855899, 5.931716], [-0.0, -0.0, -0.0], [2.7965, 2.7965, -0.0], [0.009047, -0.010964, 3.964497], [2.805547, 2.785536, 3.964497], [2.806968, -0.017359, 2.028305], [0.027562, 2.774387, 2.040125], [2.804126, -0.004569, 5.900688], [-0.009468, 2.796686, 5.888869]]}}], "superlattice": {"thicknesses_A": {"PbSnO₃": 23.2, "Sr₀.₅Pb₀.₅Sn₀.₂₅Ti₀.₇₅O₃": 25.8}, "atoms_held": [1, 3, 6, 8, 11, 14, 17, 20, 23, 26, 29, 31, 34, 36, 39, 42, 45, 48, 51, 53, 56, 59, 63, 66, 70, 73, 76, 79, 82, 85, 89, 92, 95, 98, 102, 105, 108, 111, 115, 118], "structure_before_relaxing_A": {"symbols": ["O", "O", "O", "O", "O", "O", "O", "O", "O", "O", "O", "O", "O", "O", "O", "O", "O", "O", "O", "O", "O", "O", "O", "O", "O", "O", "O", "O", "O", "O", "O", "O", "O", "Sn", "Sn", "Sn", "Sn", "Sn", "Sn", "Sn", "Sn", "Sn", "Sn", "Sn", "Pb", "Pb", "Pb", "Pb", "Pb", "Pb", "Pb", "Pb", "Pb", "Pb", "Pb", "O", "O", "O", "O", "O", "O", "O", "O", "O", "O", "O", "O", "O", "O", "O", "O", "O", "O", "O", "O", "O", "O", "O", "O", "O", "O", "O", "O", "O", "O", "O", "O", "O", "O", "O", "O", "O", "O", "O", "Sn", "Sn", "Sn", "Ti", "Ti", "Ti", "Ti", "Ti", "Ti", "Ti", "Ti", "Ti", "Ti", "Sr", "Sr", "Sr", "Pb", "Pb", "Pb", "Sr", "Sr", "Sr", "Sr", "Pb", "Pb", "Pb"], "cell": [[5.593, 0.0, 0.0], [0.0, 5.593, 0.0], [0.058806, -0.243352, 48.919274]], "positions": [[1.159498, 1.451137, 48.837783], [1.100693, 1.631911, 8.336708], [1.100693, 1.569333, 16.754907], [3.897193, 1.039433, 8.49969], [3.897193, 0.976855, 16.917889], [1.754613, 4.247637, 48.837783], [1.695807, 4.428411, 8.336708], [1.695807, 4.365833, 16.754907], [4.492307, 3.835933, 8.49969], [4.492307, 3.773355, 16.917889], [0.188993, 5.577356, 2.10455], [0.188993, 5.514778, 10.522749], [0.188993, 5.4522, 18.940948], [2.607507, 2.780856, 2.10455], [2.607507, 2.718278, 10.522749], [2.607507, 2.6557, 18.940948], [1.695807, 1.070722, 4.29059], [1.695807, 1.008144, 12.708789], [1.695807, 0.945566, 21.126988], [4.492307, 1.6632, 4.127609], [4.492307, 1.600622, 12.545808], [4.492307, 1.538044, 20.964007], [1.100693, 3.867222, 4.29059], [1.100693, 3.804644, 12.708789], [1.100693, 3.742066, 21.126988], [3.897193, 4.4597, 4.127609], [3.897193, 4.397122, 12.545808], [3.897193, 4.334544, 20.964007], [5.404007, 5.546067, 6.313649], [5.404007, 5.483489, 14.731848], [2.985493, 2.749567, 6.313649], [2.985493, 2.686989, 14.731848], [2.985493, 2.624411, 23.150047], [-0.0, -0.0, -0.0], [5.593, 5.530422, 8.418199], [5.593, 5.467844, 16.836398], [2.7965, 2.733922, 8.418199], [2.7965, 2.671344, 16.836398], [5.593, 5.561711, 4.2091], [5.593, 5.499133, 12.627299], [5.593, 5.436555, 21.045498], [2.7965, 2.765211, 4.2091], [2.7965, 2.702633, 12.627299], [2.7965, 2.640055, 21.045498], [2.737986, 5.577356, 2.10455], [2.737986, 5.514778, 10.522749], [2.737986, 5.4522, 18.940948], [0.058514, 2.780856, 2.10455], [0.058514, 2.718278, 10.522749], [0.058514, 2.6557, 18.940948], [2.855014, 5.546067, 6.313649], [2.855014, 5.483489, 14.731848], [5.534486, 2.749567, 6.313649], [5.534486, 2.686989, 14.731848], [5.534486, 2.624411, 23.150047], [1.265393, 1.427168, 24.97093], [1.283487, 1.405241, 32.899923], [1.301581, 1.383314, 40.828916], [3.960992, 1.050265, 25.162364], [3.979086, 1.028338, 33.091357], [3.99718, 1.006411, 41.02035], [3.956468, 1.227836, 0.030069], [1.641056, 4.187593, 25.102226], [1.65915, 4.165666, 33.031219], [1.677244, 4.143739, 40.960212], [4.336654, 3.81069, 25.29366], [4.354748, 3.788763, 33.222653], [4.372842, 3.766836, 41.151646], [4.33213, 3.988261, 0.161365], [0.144361, -0.089089, 27.169198], [0.162455, -0.111016, 35.098191], [0.180549, -0.132943, 43.027184], [2.67465, 2.537603, 27.129572], [2.692744, 2.515676, 35.058565], [2.710838, 2.493749, 42.987558], [1.460874, 1.161913, 29.23567], [1.478969, 1.139986, 37.164663], [1.497063, 1.118059, 45.093656], [4.22521, 1.228686, 29.066066], [4.243305, 1.206759, 36.995059], [4.261398, 1.184832, 44.924052], [1.39493, 3.987245, 29.127518], [1.413025, 3.965318, 37.056511], [1.431118, 3.943391, 44.985504], [4.159267, 4.054018, 28.957914], [4.17736, 4.032091, 36.886907], [4.195454, 4.010164, 44.8159], [5.457686, 5.326947, 23.095392], [5.47578, 5.30502, 31.024385], [5.493874, 5.283093, 38.953378], [5.511968, 5.261166, 46.882371], [2.945491, 2.678328, 31.064011], [2.963585, 2.656401, 38.993004], [2.981678, 2.634474, 46.921997], [5.597524, 5.415429, 25.132295], [5.615618, 5.393502, 33.061288], [5.633712, 5.371575, 40.990281], [2.801024, 2.618929, 25.132295], [2.819118, 2.597002, 33.061288], [2.837212, 2.575075, 40.990281], [2.7965, 2.7965, -0.0], [5.60657, 5.404465, 29.096792], [5.624664, 5.382538, 37.025785], [5.642758, 5.360611, 44.954778], [2.810071, 2.607965, 29.096792], [2.828164, 2.586038, 37.025785], [2.846259, 2.564111, 44.954778], [2.811492, 5.39807, 27.1606], [2.829586, 5.376143, 35.089593], [2.84768, 5.354216, 43.018586], [5.625086, 2.596816, 27.17242], [0.050179, 2.574889, 35.101413], [0.068273, 2.552962, 43.030406], [2.790556, 5.432787, 23.10399], [2.80865, 5.41086, 31.032983], [2.826744, 5.388933, 38.961976], [2.844838, -0.225994, 46.890969], [5.588056, 2.619115, 31.021164], [5.60615, 2.597188, 38.950157], [5.624243, 2.575261, 46.87915]]}, "structure_after_relaxing_A": {"symbols": ["O", "O", "O", "O", "O", "O", "O", "O", "O", "O", "O", "O", "O", "O", "O", "O", "O", "O", "O", "O", "O", "O", "O", "O", "O", "O", "O", "O", "O", "O", "O", "O", "O", "Sn", "Sn", "Sn", "Sn", "Sn", "Sn", "Sn", "Sn", "Sn", "Sn", "Sn", "Pb", "Pb", "Pb", "Pb", "Pb", "Pb", "Pb", "Pb", "Pb", "Pb", "Pb", "O", "O", "O", "O", "O", "O", "O", "O", "O", "O", "O", "O", "O", "O", "O", "O", "O", "O", "O", "O", "O", "O", "O", "O", "O", "O", "O", "O", "O", "O", "O", "O", "O", "O", "O", "O", "O", "O", "O", "Sn", "Sn", "Sn", "Ti", "Ti", "Ti", "Ti", "Ti", "Ti", "Ti", "Ti", "Ti", "Ti", "Sr", "Sr", "Sr", "Pb", "Pb", "Pb", "Sr", "Sr", "Sr", "Sr", "Pb", "Pb", "Pb"], "cell": [[5.593, 0.0, 0.0], [0.0, 5.593, 0.0], [0.058806, -0.243352, 48.919274]], "positions": [[1.300898, 1.336497, 48.824709], [1.100693, 1.631911, 8.336708], [1.098618, 1.569017, 16.725795], [3.897193, 1.039433, 8.49969], [3.89221, 0.971927, 16.894291], [1.624683, 4.076902, 48.927271], [1.695807, 4.428411, 8.336708], [1.689125, 4.360197, 16.786794], [4.492307, 3.835933, 8.49969], [4.485098, 3.777274, 16.928035], [0.149392, 5.705892, 2.120168], [0.188993, 5.514778, 10.522749], [0.172465, 5.56811, 18.929909], [2.617905, 2.663207, 2.079725], [2.607507, 2.718278, 10.522749], [2.622064, 2.537171, 18.939159], [1.703348, 1.067141, 4.306916], [1.695807, 1.008144, 12.708789], [1.719611, 0.924602, 21.186089], [4.517405, 1.69536, 4.151405], [4.492307, 1.600622, 12.545808], [4.505391, 1.543794, 21.019536], [1.086135, 3.86165, 4.215237], [1.100693, 3.804644, 12.708789], [1.091951, 3.724656, 21.062424], [3.880884, 4.485171, 4.08232], [3.897193, 4.397122, 12.545808], [3.890733, 4.346768, 20.937187], [5.416785, 5.475216, 6.308376], [5.404007, 5.483489, 14.731848], [2.978193, 2.832757, 6.299028], [2.985493, 2.686989, 14.731848], [2.983689, 2.721543, 23.12966], [-0.024495, -0.008708, 0.056258], [5.593, 5.530422, 8.418199], [5.591553, 5.466608, 16.828734], [2.7965, 2.733922, 8.418199], [2.79434, 2.670242, 16.834743], [5.58899, 5.570686, 4.210668], [5.593, 5.499133, 12.627299], [5.600944, 5.43473, 21.015564], [2.800631, 2.770186, 4.17775], [2.7965, 2.702633, 12.627299], [2.798114, 2.641644, 21.043624], [2.740525, 5.638891, 2.051567], [2.737986, 5.514778, 10.522749], [2.751171, 5.494903, 18.939178], [0.094393, 2.750745, 2.086553], [0.058514, 2.718278, 10.522749], [0.054683, 2.612433, 18.938071], [2.848789, 5.511962, 6.30755], [2.855014, 5.483489, 14.731848], [5.538585, 2.784616, 6.297359], [5.534486, 2.686989, 14.731848], [5.507269, 2.677369, 23.1144], [1.375592, 1.352583, 24.988722], [1.283487, 1.405241, 32.899923], [1.274257, 1.401622, 40.856064], [4.04297, 1.094979, 25.167333], [3.979086, 1.028338, 33.091357], [3.974645, 0.998622, 41.004914], [3.949113, 1.247189, 0.040737], [1.640238, 4.152149, 25.11419], [1.65915, 4.165666, 33.031219], [1.669504, 4.146644, 40.977539], [4.331285, 3.852227, 25.284469], [4.354748, 3.788763, 33.222653], [4.355648, 3.769933, 41.137284], [4.26384, 4.015424, 0.145519], [0.169439, -0.134285, 27.170635], [0.162455, -0.111016, 35.098191], [0.118628, -0.097236, 43.0412], [2.806792, 2.540756, 27.131154], [2.692744, 2.515676, 35.058565], [2.680889, 2.495795, 43.004833], [1.503037, 1.166652, 29.222124], [1.478969, 1.139986, 37.164663], [1.404001, 1.159706, 45.09953], [4.257025, 1.19275, 29.073323], [4.243305, 1.206759, 36.995059], [4.167742, 1.162145, 44.966512], [1.480386, 4.006383, 29.13005], [1.413025, 3.965318, 37.056511], [1.404466, 3.988025, 44.988661], [4.244, 4.020597, 28.952351], [4.17736, 4.032091, 36.886907], [4.151991, 4.007521, 44.879611], [5.476974, 5.282495, 23.084423], [5.500117, 5.275146, 31.026069], [5.493874, 5.283093, 38.953378], [5.517398, 5.315122, 46.918847], [2.993498, 2.676137, 31.067015], [2.963585, 2.656401, 38.993004], [2.830146, 2.619584, 46.961102], [5.620673, 5.420807, 25.130447], [5.615618, 5.393502, 33.061288], [5.630784, 5.369182, 40.999621], [2.771448, 2.612787, 25.138065], [2.819118, 2.597002, 33.061288], [2.866647, 2.578938, 40.984667], [2.825329, 2.806676, 0.019918], [5.532494, 5.425963, 29.082916], [5.624664, 5.382538, 37.025785], [5.715449, 5.331623, 44.998572], [2.686462, 2.612911, 29.101601], [2.828164, 2.586038, 37.025785], [2.974405, 2.554586, 44.967957], [2.777063, 5.413771, 27.15972], [2.829586, 5.376143, 35.089593], [2.886526, 5.337865, 43.027639], [5.397897, 2.649221, 27.165104], [0.050179, 2.574889, 35.101413], [0.21857, 2.493692, 43.03418], [2.826734, 5.417434, 23.172295], [2.773553, 5.421979, 31.04456], [2.826744, 5.388933, 38.961976], [2.877081, -0.242825, 46.922727], [5.484348, 2.657441, 31.032276], [5.60615, 2.597188, 38.950157], [5.84153, 2.511172, 46.927677]]}}, "run_times": ["r²SCAN relaxation of a strained layer in the DFT code, 4 runs (20 atoms): 50 to 114 s each on 16 vCPUs (Intel Xeon).", "r²SCAN bands and permittivity of a strained layer in the DFT code, 2 runs (20 atoms): 139 to 155 s each on 16 vCPUs (Intel Xeon).", "r²SCAN, HSE06, dielectric-dependent hybrid and spin–orbit levels of a strained layer in the DFT code, 2 runs (20 atoms): 313 to 325 s each on 16 vCPUs (Intel Xeon).", "r²SCAN relaxation of the superlattice (120 atoms): 301 s on 16 vCPUs (AMD EPYC)."]}